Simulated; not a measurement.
{"formula": "Mg2NbN3", "space_group": "C2/m", "property": "relaxed structure and formation energy", "method": {"name": "r²SCAN", "program": "dft", "known_error": "On compounds other than oxides and halides in our tests, it missed measured formation enthalpies by 0.06 eV per atom and volumes by 1.6% on average. Its competing phases and elements may have used one too. Put on one zero, their energies agreed within 0.13 meV per atom in nine of ten, but about one magnetic run in fifty ended in another state."}, "notes": ["A learned potential took the relaxation's first steps, and DFT finished it. No distortion of lower symmetry was looked for, except any that an order of spins or orbitals brings, so the crystal may be unstable against one.", "The hull is built from a list of measured and predicted phases of these elements, in the same method. Most of those were relaxed by a learned potential and then loosely by DFT, which in a few left the potential's cell as it was.", "In our tests the cohesive energies of 22 transition metals missed by 0.4 eV per atom on average, and a compound carries its elements' errors in proportion.", "A label such as Mg1 counts that element's sites, in the structure's order.", "The formation energy is relative to hcp Mg, bcc Nb and N₂ molecules.", "The relaxed crystal is itself among the listed phases, one from the Materials Project.", "The gap in r²SCAN is typically 20 to 30% too narrow, by our tests."], "values": {"formation_energy_eV_per_atom": -1.224, "energy_above_hull_meV_per_atom": 17, "cohesive_energy_eV_per_atom": 5.26, "band_gap_eV": 1.19, "gap_is_direct": false, "least_direct_gap_eV": 1.56, "density_g_per_cm3": 4.88, "volume_Å3_per_atom": 10.41, "magnetic_order": "none", "dimensions_of_bonding": 3, "is_polar": false, "nearest_neighbours_Å": {"Nb–N": 2.09, "Mg–N": 2.16}, "neighbours": {"Mg1": "6 N (2 at 2.16 and 4 at 2.26 Å) [MgN₆ octahedron, angles 86 to 94°]", "Mg2": "6 N (4 at 2.20 and 2 at 2.22 Å) [MgN₆ octahedron, angles 86 to 94°]", "Mg3": "6 N (2 at 2.19, 2 at 2.22 and 2 at 2.27 Å) [MgN₆ octahedron, angles 85 to 94°]", "Nb": "6 N (2 at 2.09, 2 at 2.11 and 2 at 2.13 Å), 9 Mg at 3.07 to 3.10 Å and 3 Nb (2 at 3.08 and 1 at 3.11 Å) [NbN₆ octahedron, angles 86 to 92°]", "N1": "2 Nb at 2.13 Å and 4 Mg (1 at 2.16 and 3 at 2.22 Å)", "N2": "2 Nb at 2.09 and 2.11 Å and 4 Mg at 2.19 to 2.27 Å"}, "shortest_distances_of_other_pairs_Å": {"Mg–Mg": 3.02}, "lowest_mixture_of_other_formulas": [{"formula": "MgNb2N3", "space_group": "P6_3/mcm", "share_of_atoms": 0.5, "formation_energy_eV_per_atom": -1.381, "structure_is_from": "our own calculations"}, {"formula": "Mg3N2", "space_group": "Ia-3", "share_of_atoms": 0.417, "formation_energy_eV_per_atom": -0.922, "structure_is_from": "the Materials Project"}, {"formula": "N2", "space_group": "Pa-3", "share_of_atoms": 0.083, "formation_energy_eV_per_atom": -0.016, "structure_is_from": "the Materials Project"}], "energy_above_that_mixture_meV_per_atom": -148}, "structure": {"cell": {"a": 5.356, "b": 9.261, "c": 5.347, "beta": 109.67}, "sites": [["Mg", "2a", 0, 0, 0], ["Mg", "2d", 0, 0.5, 0.5], ["Mg", "4g", 0, 0.3368, 0], ["Nb", "4h", 0, 0.1682, 0.5], ["N", "4i", 0.2322, 0, 0.7388], ["N", "8j", 0.2484, 0.1738, 0.2666]], "relaxed_in": "r²SCAN", "before_relaxation": {"source": "a calculated one from the Materials Project", "space_group": "C2/m", "cell": {"a": 5.404, "b": 9.346, "c": 5.397, "beta": 109.65}, "sites": [["Mg", "2a", 0, 0, 0], ["Mg", "2d", 0, 0.5, 0.5], ["Mg", "4g", 0, 0.3369, 0], ["Nb", "4h", 0, 0.1681, 0.5], ["N", "4i", 0.2338, 0, 0.74], ["N", "8j", 0.2484, 0.1732, 0.2651]]}}, "notes_on_the_results": {"notes": ["Through their 6 N, Mg1 and Mg3 each share edges with 8 Mg and 4 Nb, and corners with 2 Mg (Mg–N–Mg 175°) and 4 Nb. Through its 6 N, Mg2 shares edges with 6 Mg and 6 Nb, and corners with 6 Mg (Mg–N–Mg 175°). Through its 6 N, Nb shares edges with 9 Mg and 3 Nb, and corners with 6 Mg.", "The crystal lies 17 meV per atom above another structure of this formula, one from the Materials Project in space group C2/c. That structure has a formation energy of −1.241 eV per atom and 12.3 Å³ per atom, and is listed with 12 atoms in its primitive cell. On its own mesh of k-points, that structure's gap is 1.7 eV in r²SCAN.", "No moments survive from a start with parallel spins.", "The band gap is indirect, from Γ to the zone-boundary point k = (0, 1, 0). The least direct gap lies at the zone-boundary point k = (0, 1, 0). Here k is in the reciprocal axes of the conventional cell."]}, "run_times": {"relaxation_and_ground_state": ["The learned potential PET-MAD, first guess at the structure, which DFT may not use (12 atoms): 11 s on 4 vCPUs (AMD EPYC).", "r²SCAN single point, 2 runs (12 atoms): 12 s (84 k-points, spin-polarised) and 14 s (288 k-points) on 4 vCPUs (AMD EPYC).", "r²SCAN relaxation (12 atoms, 84 k-points, 6 steps): 14 s on 4 vCPUs (AMD EPYC).", "r²SCAN single point with band energies (12 atoms, 80 k-points, bands at 150 k-points): 6 s on 16 vCPUs (AMD EPYC).", "r²SCAN single point with band energies (12 atoms, 80 k-points, bands at 10 k-points): 7 s on 4 vCPUs (AMD EPYC).", "Together these used 5.5 vCPU-minutes."]}}